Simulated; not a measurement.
{"formula": "Co3U2O8", "space_group": "Pnnm", "property": "altermagnetism and spin splitting", "method": {"name": "r²SCAN+U (U = 2.3 eV on Co and 1 eV on uranium)", "program": "dft", "known_error": "Its classing of a given order agreed with a second analysis for all 137 antiferromagnets in our tests, so it is as sure as the calculated order and structure."}, "notes": ["These values belong to the calculated collinear order, which may well not be the real one, and another order would have others.", "The values leave out spin–orbit coupling.", "The remaining notes are on the crystal's structure and ground state.", "The moments on uranium are the spins alone, without the orbital moment, which opposes the spin and is usually as large or larger. The real moments on uranium, and their order, may be quite different, or they may vanish.", "In our tests on oxides, the gap in r²SCAN with a U missed measured ones by 0.5 eV on average, and was about as often too wide as too narrow.", "With spin–orbit coupling a gap in r²SCAN+U is usually too narrow, so it needn't be nearer the real one than the gap without.", "r²SCAN+U can choose the wrong magnetic order, or give one to a crystal that really has none."], "caution": "The crystal's structure or ground state is in some doubt; see the notes after the results.", "values": {"is_altermagnet": false, "largest_spin_moment_within_a_sphere_μB": 2.56, "best_other_order_less_best_altermagnet_meV_per_magnetic_atom": -0.5}, "structure": {"cell": {"a": 5.123, "b": 10.349, "c": 6.121}, "sites": [["Co", "2a", 0, 0, 0], ["Co", "4f", 0, 0.5, 0.2388], ["U", "4g", 0.4571, 0.2676, 0], ["O", "4g", 0.1989, 0.4111, 0], ["O", "4g", 0.3195, 0.9017, 0], ["O", "8h", 0.2036, 0.1493, 0.2318]], "relaxed_in": "r²SCAN+U (U = 2.3 eV on Co and 1 eV on uranium)", "starting_structure": "a measured one from the Crystallography Open Database"}, "ground_state": {"method": "r²SCAN+U", "program": "dft", "energy_above_hull_meV_per_atom": 19, "magnetic_order": "antiferromagnetic"}, "notes_on_the_results": {"notes": ["In the calculated order, spins are parallel out to 2.92 Å, and opposed in half of the Co1–Co2 pairs at 3.02 Å and in all of the Co2–Co2 pairs at 3.20 Å. An element's sites are numbered as they come in the structure. The real crystal's pattern can be another.", "It isn't an altermagnet, since a translation takes one spin's atoms to the other's, which makes the two spins' bands the same at every k-point. Of the orders that were searched, the best altermagnet lies within 0.5 meV per Co or U atom of it, which is too close to rank.", "The remaining notes are on the crystal's structure and ground state.", "The ground state's band edges weren't searched for again with spin–orbit coupling, so its gap with that may be too wide."]}}